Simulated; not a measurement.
{"formula": "Ti4Ta2Sn3C3", "space_group": "C2/c", "property": "orbital make-up of the electronic states", "method": {"name": "r²SCAN, with Löwdin's projections of the states", "program": "our DFT code", "known_error": "In our tests on 61 crystals, our DFT code and VASP agreed within 0.05 eV on a centre and 1 point on a share nine times in ten, but another choice of orbitals often changes a share by 10 to 60% of itself, and typically moves a centre by 0.1 eV, or by 0.3 for an early metal's d and 0.7 for a metal's p."}, "notes": ["Our DFT code projects the states on free atoms' orbitals, made orthogonal by Löwdin's method, and our own script averages over energy, so counts and shares are approximate.", "A shell's centre is the mean energy of the middle 80% of its filled states, over all its element's atoms, and its marks are the means around their 10% and 90% points. Its count includes its share of the bonds, so a formally empty shell has one too.", "Energies are from the Fermi level, and states are counted down to −17 eV. A shell may have gaps between its marks, so its centre is a mean and needn't be a level. Weight in a distant band can pull a mark far out, and the centre too.", "Densities of states are of both spins, and are converged to about 5%, except beside narrow peaks and in dips. Those at the Fermi level are averaged over about 0.1 eV, so beside a steep edge they take in its tail.", "The rest of the states lies in shells that aren't named, such as most elements' outer s, or in no orbital, as between the atoms. Most metals' empty p shells aren't projected on, so their neighbours' counts and shares take in part of that weight.", "These states are calculated without spin–orbit coupling, which would split Sn 5p and Ta 5d.", "The remaining notes are on the crystal's structure and ground state.", "r²SCAN puts grey tin, the reference for Sn, about 0.1 eV per atom too far below white tin, the metal (against the real difference in Mehl et al., arXiv:2010.07168). So a metal's formation energy can be about 0.1 eV too high for each Sn atom, as our fit to measured intermetallics also finds, with a wide scatter. That changes its energy above the hull only where elemental Sn is a competing phase."], "structure": {"cell": {"a": 9.492, "b": 5.489, "c": 14.225, "beta": 102.81}, "sites": [["Ti", "8f", 0.1109, 0.0789, 0.0834], ["Ti", "8f", 0.2203, 0.0853, 0.4166], ["Ta", "8f", 0.0579, 0.4149, 0.9174], ["Sn", "4e", 0, 0.919, 0.25], ["Sn", "8f", 0.1676, 0.4155, 0.2493], ["C", "4c", 0.25, 0.25, 0], ["C", "8f", 0.0837, 0.2488, 0.5]], "relaxed_in": "r²SCAN", "starting_structure": "a calculated one from the Open Quantum Materials Database"}, "values": {"filled_shells": {"Ti 3d": {"electrons_per_atom": 2.9, "centre_eV": -2.68, "lower_mark_eV": -6.8, "upper_mark_eV": -0.4}, "Ta 5d": {"electrons_per_atom": 4.0, "centre_eV": -3.51, "lower_mark_eV": null, "upper_mark_eV": -0.7}, "Sn 5s": {"electrons_per_atom": 1.4, "centre_eV": -8.08, "lower_mark_eV": -11.0, "upper_mark_eV": -3.6}, "Sn 5p": {"electrons_per_atom": 2.8, "centre_eV": -3.91, "lower_mark_eV": null, "upper_mark_eV": -1.6}, "C 2p": {"electrons_per_atom": 3.3, "centre_eV": -4.31, "lower_mark_eV": -5.8, "upper_mark_eV": -3.0}}, "states_at_the_fermi_level_per_eV_per_atom": 0.49, "mean_states_per_eV_per_atom_in_ranges_from_the_fermi_level": {"−1.5 to 0 eV": 0.34, "−0.3 to 0 eV": 0.45, "0 to 0.3 eV": 0.55, "0 to 1.5 eV": 0.71}, "shares_at_the_fermi_level_percent": {"Ti 3d": 59, "Ta 5d": 23, "Sn 5p": 10, "C 2p": 3, "Sn 5s": 2, "the rest": 4}, "states_at_the_fermi_level_per_eV_per_atom_of_its_element": {"Ti 3d": 0.86, "Ta 5d": 0.66, "Sn 5s": 0.034, "Sn 5p": 0.2, "C 2p": 0.063}}, "ground_state": {"method": "r²SCAN", "program": "our DFT code", "energy_above_hull_meV_per_atom": 26, "magnetic_order": "none"}, "notes_on_the_results": {"notes": ["Part of Ta 5d lies far down, among the s bands, which pull its lower mark down to −8.5 eV, so that isn't given as a value.", "Part of Sn 5p lies far down, among the s bands, which pull its lower mark down to −8.6 eV, so that isn't given as a value.", "Within 1.5 eV of the Fermi level the density of states, per eV and atom and averaged over about 0.1 eV, is highest (0.96) at +1.05 eV. Within 1.5 eV of the Fermi level it is lowest (0.26) at −1.30 eV."]}, "run_times": {"this_property": ["Our DFT code, r²SCAN single point with density of states (24 atoms, 192 k-points, 980-point k-mesh for the density of states): 1.9 min on 16 vCPUs (AMD EPYC)."]}}